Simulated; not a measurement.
{"formula": "Ho5Mg24", "space_group": "I-43m", "property": "surface energy and work function", "of": {"face": "(2 1 1)", "terminations": ["2 Mg, with Ho2Mg2 at 0.44 Å beneath it as cut", "Ho, with 2 Mg at 0.32 Å beneath it as cut"]}, "method": {"name": "r²SCAN on a slab", "program": "our DFT code", "known_error": "In our r²SCAN tests, work functions were 0.2 eV too low on average and up to 0.7 (37 faces of 16 crystals), and five elements' mean surface energies within 21% of measurement; compounds' are untested."}, "notes": ["The surface stress is rough: in our test on one face of a metal, it went from 0.8 to 1.9 N/m with the mesh and the thickness.", "The cut breaks 24.1 Mg–Mg (2.86 to 3.40 Å), 18.2 Ho–Mg (3.22 to 3.64 Å) and 1.3 Ho–Ho (3.62 Å) bonds per nm², for the two new faces together.", "The slab's two sides differ, so its energy and stress are their means, and any pair of numbers is in the order of the terminations.", "The slab is bare and stoichiometric. A learned potential (PET-OMat) chose its cut and starting positions, from which r²SCAN relaxed it, with its middle held. A reconstruction may have been missed, and no other thickness was tried.", "The remaining notes are on the crystal's structure and ground state.", "Ho is calculated as trivalent, with its 4f electrons held in the core, so their moment and levels are left out. Its PAW file is pslibrary's, regenerated with an added f projector that was set by agreement with VASP."], "structure": {"cell": {"a": 11.207}, "sites": [["Ho", "2a", 0, 0, 0], ["Ho", "8c", 0.1867, 0.1867, 0.1867], ["Mg", "24g", 0.0901, 0.0901, 0.7188], ["Mg", "24g", 0.1436, 0.1436, 0.4674]], "relaxed_in": "r²SCAN", "starting_structure": "a calculated one from the Materials Project", "slab": {"atoms": 87, "thickness_A": 13.7, "surface_cell": {"a": 9.71, "b": 15.85, "gamma": 90.0}}}, "values": {"mean_surface_energy_J_per_m2": 0.95, "work_function_eV": [3.39, 3.3], "mean_tensile_surface_stress_averaged_over_directions_N_per_m": 0.4, "outer_atoms_move_out_from_slab_middle_A": [{"Mg": -0.39}, {"Ho": -0.3}]}, "ground_state": {"method": "r²SCAN", "program": "our DFT code", "energy_above_hull_meV_per_atom": 4, "magnetic_order_without_4f_moments": "none"}, "notes_on_the_results": {"notes": ["Another cut of this face gives 0.93 J/m², as the mean of its two sides."]}, "run_times": {"this_property": ["The learned potential PET-OMat, first guess at the structure, which DFT may not use (29 atoms): 28 s on 4 vCPUs (AMD EPYC).", "The learned potential PET-OMat, screening and relaxations of candidate slabs, 4 runs: from 56 s (at most 112 atoms, 1 face) to 2.1 min (at most 112 atoms, 4 faces) on 16 vCPUs, summing to 6.0 min.", "Our DFT code, r²SCAN relaxation in a fixed cell, 6 runs (cell with vacuum): from 45 s (58 atoms, 16 k-points, 4 steps) to 9.2 min (87 atoms, 12 k-points, 5 steps) on 16 vCPUs, summing to 16 min.", "Our DFT code, r²SCAN single point, 9 runs: from 37 s (58 atoms, 25 k-points, cell with vacuum) to 7.0 min (87 atoms, 24 k-points, cell with vacuum) on 16 vCPUs, summing to 29 min.", "Together these used 14 vCPU-hours.", "These runs were for 6 cuts of its faces together."]}}